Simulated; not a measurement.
{"property": "adsorption energy beyond DFT", "adsorbate": "RuCp2", "adsorbate_name": "bis(cyclopentadienyl)ruthenium", "adsorbate_formula": "C10H10Ru", "surface": "bare anatase TiO₂(101)", "series": ["Adsorption of compounds of Ru on bare anatase TiO₂(101), changing the ligands", "Adsorption of the compounds MCp2 on bare anatase TiO₂(101), changing the central atom M", "Adsorption of RuCp2 on bare oxides, changing the oxide", "Adsorption of RuCp2 on bare TiO₂ and SrTiO₃, changing the form and face"], "definition": "The energy of the slab with one adsorbate, less those of the relaxed clean slab and the free adsorbate, so that a negative one means binding. It has no zero-point, thermal or spin–orbit term.", "slab": "The slab was cut from the bulk crystal, with 4 corrugated layers, of which the lowest is held. Its back is bare and relaxed. Its cell has 96 O and 48 Ti, and one adsorbate on one side, which is 0.86 per nm².", "structures": "A value beyond DFT is from single points on r²SCAN+rVV10's lattice and structures, and not at its own minimum. The structure with the adsorbate is the lowest found in which it stays whole, from poses that learned potentials proposed. Its C is near enough to the surface's Ti for a long or partial bond.", "methods": {"RPA": "Exact exchange and the RPA's correlation on PBEsol's orbitals, with PAW, cutoffs of 570 eV for the orbitals and 200 eV for the response, and the DFT code's own corrections for that cutoff and for the mesh. It takes the whole slab, without spin, in a cell 30 Å high, with the Γ point, and the free adsorbate in a box. rSE adds renormalised single excitations.", "the functionals": "Plane-wave PAW DFT, with a dipole correction and Gaussian smearing of 0.01 eV, extrapolated to none. r²SCAN+rVV10 relaxed the slabs at a cutoff of 570 eV with the Γ point. rev-vdW-DF2, RPBE-D3, HSE06-D3 and ωB97M-V are self-consistent single points on those structures, at 510 eV (570 for ωB97M-V). D3 is the dftd3 library's, with zero damping for RPBE and Becke–Johnson damping for HSE06. The free adsorbate is in a box, at Γ, relaxed from a conformer that the learned potential OrbMol chose. The DFT code's cutoffs are the middle of a smooth edge, and its single points have its search for lower electronic states. The slab's runs have no spin, and that with the adsorbate was tested for a magnetic state."}, "known_errors": {"beyond DFT": "This sort of face and adsorbate is unchecked against measurements. Against 13 measured energies of small molecules on bare TiO₂, RPA+rSE erred by 0.23 eV (29%) on average, nearly all by binding too strongly, which missed our marks; RPA erred by 0.06 eV (8%) on average, which met our marks; r²SCAN+rVV10 erred by 0.14 eV (18%) in the same cases. rSE can overshoot in bonds to a metal with an empty d shell. In 76 adsorptions on covalent faces, mostly weak ones (with a median of 0.4 eV), correcting a cluster to CCSD(T) moved RPA+rSE by 0.03 eV (6%) on average, and the RPA alone lay 0.09 eV (17%) from the result. In tests of convergence alone, a finer mesh or a higher response cutoff moved the RPA by 0.01 eV (1%) on average.", "the functionals": "Against 25 measured energies of small molecules on bare MgO, TiO₂ and ZnO, r²SCAN+rVV10 passed our check. It missed them by 0.12 eV on average (20% of their mean), always binding too strongly, and changes between like cases by 0.08 eV (23%). The other methods' errors in the energies were 9% in rev-vdW-DF2, 17% in RPBE-D3, 24% in HSE06-D3 and 19% in ωB97M-V. None of those adsorbates had Ru, so this case counts as unchecked. In 76 adsorptions of molecules on silicon and, less often, its oxide and nitride, mostly weak ones, the mean differences from our values corrected to CCSD(T) were 8% (0.05 eV) for r²SCAN+rVV10, 10% for rev-vdW-DF2, 12% for ωB97M-V, 15% for RPBE-D3 and 17% for HSE06-D3. In 70 random cases, two searches that were at least as thorough as this one differed by over 0.05 eV in five (by up to 1.2 eV, or about 50%), and in a sixth only one of them found a minimum with the molecule whole. So a lower structure is missed in a few per cent or more. In 25 cases, 1.3 to 2 times the area moved the energy by 0.02 eV on average (1%), and 0.19 at most. In 27 cases on nine crystalline faces, a slab half as thick again moved it by 0.01 eV on average (1%) and 0.08 at most, but on rutile TiO₂(110) the thickness moved it by up to 0.3 eV (12%)."}, "adsorption_energy_eV": {"RPA+rSE": -0.74, "RPA": -0.53, "r²SCAN+rVV10": -0.67, "rev-vdW-DF2": -0.53, "RPBE-D3": -0.63, "HSE06-D3": -0.79, "ωB97M-V": -0.7}, "agreement": "All the methods agree on the sign.", "parts_of_RPA+rSE_eV": {"without_correlation": 0.43, "RPA_correlation": -0.96, "single_excitations": -0.21}, "structure": {"about": "In Å, from the slab's nearest atom, with z along the outward normal.", "cell_ang": [[11.325, 0.0, 0.0], [0.0, 10.247, 0.0], [0.0, 0.0, 34.0]], "adsorbate": ["Ru -1.96 2.22 3.96", "C -1.88 2.25 1.79", "C -1.13 3.36 2.32", "C -2.03 4.20 3.04", "C -3.33 3.62 2.97", "C -3.24 2.41 2.22", "H -1.48 1.39 1.27", "H -0.07 3.54 2.17", "H -1.77 5.13 3.52", "H -4.23 4.02 3.41", "H -4.05 1.73 1.99", "C -0.42 1.47 5.30", "C -1.16 0.37 4.77", "C -2.52 0.51 5.19", "C -2.62 1.70 5.97", "C -1.32 2.29 6.04", "H 0.63 1.65 5.17", "H -0.76 -0.42 4.16", "H -3.33 -0.16 4.95", "H -3.52 2.08 6.43", "H -1.07 3.20 6.57"], "nearest_atoms_of_the_slab": ["O 0.00 0.00 0.00", "O -3.76 0.00 0.00", "O -1.88 1.56 -1.42", "Ti -1.88 3.51 -0.77", "O 0.02 3.00 -0.65", "O -3.78 3.02 -0.69", "O -1.90 5.15 0.04", "Ti 0.01 1.18 -1.43", "O 1.89 5.11 0.02", "Ti -3.76 1.18 -1.43", "Ti 1.90 3.50 -0.87", "Ti -5.66 3.51 -0.87", "O -5.66 1.55 -1.41", "O -5.65 5.11 0.01"]}, "run_times": ["the RPA on PBEsol's orbitals, in the DFT code, 2 runs (144 to 165 atoms): 90 to 108 s each on one H200.", "the RPA on PBEsol's orbitals, for the free adsorbate, in the DFT code (21 atoms): 56 s on one H200."]}